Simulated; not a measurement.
{"formula": "C16H12N2NiO5", "space_group": "P-1", "property": "Bader charges", "method": {"name": "r²SCAN+rVV10, with Bader's analysis of the density", "program": "our DFT code", "known_error": "In our tests on over 100 crystals, our DFT code's and VASP's mean charges of an element differed by 0.01 e in the median, and by about 0.3 e at most, in perchlorates, where our DFT code's match a calculation with all the electrons."}, "notes": ["Sites are numbered by element in the order of the structure's list, and are given only where an element's atoms differ by 0.05 e or more.", "A Bader charge is not an oxidation state: in a salt it's usually smaller, and in an alloy it also counts how the atoms share the space.", "Our own script averages the atoms' charges, and gives any maximum of the density on a bond between two like atoms of a non-metal or metalloid to those atoms.", "The remaining notes are on the crystal's structure and ground state.", "Without a U, the gap in r²SCAN+rVV10 of a compound with moments on an open d shell can be several times too narrow.", "r²SCAN+rVV10 can choose the wrong magnetic order, or give one to a crystal that really has none."], "caution": "The crystal's structure or ground state is in some doubt; see the notes after the results.", "values": {"mean_charges_e": {"N": -1.33, "H": 0.19, "Ni": 1.31, "C": 0.33, "O": -1.25}, "charges_of_unlike_sites_e": {"H1": 0.64, "H2": 0.11, "H3": 0.11, "H4": 0.63, "H5": 0.08, "H6": 0.12, "H7": 0.09, "H8": 0.11, "H9": 0.07, "H10": 0.12, "H11": 0.08, "H12": 0.09, "C1": 0.0, "C2": 0.51, "C3": 0.51, "C4": -0.03, "C5": 0.57, "C6": -0.01, "C7": 0.0, "C8": 0.0, "C9": 0.56, "C10": -0.03, "C11": -0.02, "C12": -0.04, "C13": 1.71, "C14": 1.67, "C15": -0.06, "C16": -0.04}, "mean_basin_volumes_Å3": {"N": 12.8, "H": 5.5, "Ni": 9.3, "C": 9.9, "O": 16.3}}, "structure": {"cell": {"a": 7.72, "b": 9.632, "c": 11.163, "alpha": 69.11, "beta": 70.83, "gamma": 91.36}, "sites": [["N", "2i", 0.0239, 0.184, 0.0713], ["N", "2i", 0.1465, 0.9531, 0.6577], ["H", "2i", 0.0155, 0.5672, 0.7372], ["H", "2i", 0.0404, 0.3363, 0.449], ["H", "2i", 0.0632, 0.3606, 0.8894], ["H", "2i", 0.1148, 0.4463, 0.1123], ["H", "2i", 0.1961, 0.6665, 0.3321], ["H", "2i", 0.281, 0.208, 0.3345], ["H", "2i", 0.3073, 0.2644, 0.7473], ["H", "2i", 0.3396, 0.9611, 0.4773], ["H", "2i", 0.3602, 0.7975, 0.0807], ["H", "2i", 0.4017, 0.0174, 0.8607], ["H", "2i", 0.3748, 0.3704, 0.5051], ["H", "2i", 0.3796, 0.3512, 0.0349], ["Ni", "2i", 0.1638, 0.7502, 0.7892], ["C", "2i", 0.0268, 0.8389, 0.3505], ["C", "2i", 0.0168, 0.0216, 0.7206], ["C", "2i", 0.0761, 0.0528, 0.1342], ["C", "2i", 0.0707, 0.2291, 0.5069], ["C", "2i", 0.1071, 0.2558, 0.9366], ["C", "2i", 0.1653, 0.7745, 0.2757], ["C", "2i", 0.2131, 0.9875, 0.0626], ["C", "2i", 0.2024, 0.1585, 0.4438], ["C", "2i", 0.2369, 0.0201, 0.5231], ["C", "2i", 0.255, 0.8462, 0.1375], ["C", "2i", 0.2461, 0.2005, 0.857], ["C", "2i", 0.2986, 0.0658, 0.9195], ["C", "2i", 0.3231, 0.5906, 0.6053], ["C", "2i", 0.37, 0.647, 0.9136], ["C", "2i", 0.4977, 0.5572, 0.5206], ["C", "2i", 0.4941, 0.4252, 0.0276], ["O", "2i", 0.0568, 0.3757, 0.2085], ["O", "2i", 0.1709, 0.51, 0.6386], ["O", "2i", 0.2179, 0.5683, 0.9378], ["O", "2i", 0.345, 0.7012, 0.6386], ["O", "2i", 0.4064, 0.7849, 0.8375]], "relaxed_in": "r²SCAN+rVV10", "starting_structure": "a measured one from the Crystallography Open Database"}, "ground_state": {"method": "r²SCAN+rVV10", "program": "our DFT code", "energy_above_hull_meV_per_atom": 184, "magnetic_order": "antiferromagnetic", "kind_of_order_is_decided_in_this_method": false}, "notes_on_the_results": {"notes": ["The basins leave out 5% of the cell, where the density is under 0.001 electrons per bohr³.", "The remaining notes are on the crystal's structure and ground state.", "Its volume ends 6% smaller than in the measured structure from which it began. The calculation leaves out thermal and zero-point expansion.", "The magnetic order is undecided, since the lowest states are too close to rank with confidence.", "The gap depends on the order: in r²SCAN+rVV10 and on the same k-points, another state, with a net moment of 2.0 μB per formula unit, has a gap that is 0.08 eV narrower."]}, "run_times": {"this_property": ["Our DFT code, r²SCAN+rVV10 single point with Bader charges (72 atoms, 64 k-points, spin-polarised): 4.3 min on 16 vCPUs (AMD EPYC)."]}}